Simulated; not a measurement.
{"material": "In₀.₀₆₂₅Ga₀.₉₃₇₅As/Ge on Ge(110)", "family": "junctions between semiconductors of different families", "design": {"substrate": "Ge", "face": "110", "first": "In0.0625Ga0.9375As", "second": "Ge"}, "junction": "In₀.₀₆₂₅Ga₀.₉₃₇₅As/Ge on Ge(110)", "substrate": "Ge", "face": "110", "method": "VASP. Each layer is strained to the substrate's lattice and relaxed in r²SCAN+rVV10. Its band edges are HSE06's, plus the shift that spin–orbit coupling gives the valence edge in r²SCAN. A superlattice of the two, relaxed in r²SCAN, lines them up. An alloy's conduction edge is the centre of its lowest unfolded valley. Its valence edge comes from the centre of its cell's three top levels, split again by the standard three-band formula, with its parents' calculated splitting under this strain and the cell's own strength of spin–orbit coupling.", "check_against_measurements": {"summary": "Against 14 measured junctions between families, the barrier for holes missed by 0.38 eV on average and by up to 0.75. Ten have germanium or its tin alloy as one side, six of them from one laboratory, and all ten steps came out too large in size. Only two join a III–V to a II–VI, and both came out about 0.2 eV too small. The other two, with silicon and copper chloride, came out 0.6 eV too small, and silicon-rich layers were left out of these rules after that was seen. Ten were measured on (001), where the offset depends on the interface's make-up, and all were calculated on (110). Barriers for electrons missed by 0.34 on average, their changes were no better than predicting none, and the gaps weren't scored.", "properties": {"barrier for holes": {"bar": "missed, with values 0.38 eV off on average against a bar of 0.34, though its error in a change is 0.17 where predicting no change has 0.49", "least_change_taken_as_resolved": "0.65 eV"}}, "failed": {"barrier for electrons": "an error in a change of 0.34 eV, against a bar of 0.17 and 0.33 for predicting no change"}}, "limits": "The atoms are at rest and the interfaces abrupt. Each layer is taken as coherent and uniform, whether or not it could be grown so. This method's gaps are mostly too small, by up to about 0.3 eV in cubic III–V compounds, 0.5 in cubic II–VI ones and 0.9 in ZnO, so it can close a narrow gap that is really open. Real interfaces between families mix and dope each other, which is left out. Against the centre of the top levels in cells of 256 atoms, in r²SCAN without spin–orbit coupling, an alloy's valence edge was mostly within 0.04 eV, but up to 0.12 too low in alloys of very unlike anions, whose highest, partly localised level lay up to 0.18 above it. The small cell also mixes the valleys, so the conduction edge can lie 0.3 eV above the cell's lowest level, and is then uncertain by about 0.1.", "definition": "A barrier is the step in energy that a carrier meets in passing from the first layer into the second, as the mean of the superlattice's two interfaces. For electrons it is the second layer's conduction edge less the first's, and for holes the first layer's valence edge less the second's.", "barriers_eV": {"HSE06": {"electrons": 0.051, "holes": -0.546}, "HSE06 with spin–orbit coupling": {"electrons": 0.051, "holes": -0.539}}, "alignment_as_calculated": "of type II, with electrons in the first layer and holes in the second, whose edges lie 0.67 eV apart, though its smaller barrier is near enough to zero for the method's error to change the type", "first_layer": {"material": "In0.0625Ga0.9375As", "cell": "one special quasirandom structure of 32 atoms", "unstrained_a_by_Vegards_law_A": 5.678, "mean_strain_in_plane_percent": -0.49, "strain_along_growth_axis_percent": 0.3, "mean_tensile_stress_in_plane_GPa": -0.8, "mean_bond_lengths_A": {"Ga–As": 2.445, "In–As": 2.575}, "band_gap_eV": {"HSE06": 1.308, "HSE06 with spin–orbit coupling": 1.204}, "HSE06_valleys_above_conduction_edge_eV": {"Γ": [0.0], "L": [0.44, 0.44, 0.36, 0.36], "Δ": [0.69, 0.69, 0.64], "X": [0.72, 0.72, 0.67]}, "splitting_of_top_two_valence_bands_from_its_parents_under_this_strain_eV": 0.038, "small_cells_own_highest_level_above_the_valence_edge_eV": -0.002, "structure_before_relaxing": {"cell_A": [[7.99, 0.0, 0.0], [0.0, 11.3, 0.0], [0.0, 0.0, 8.054]], "symbols": ["In", "As", "Ga", "As", "Ga", "As", "Ga", "As", "Ga", "As", "Ga", "As", "Ga", "As", "Ga", "As", "Ga", "As", "Ga", "As", "Ga", "As", "Ga", "As", "Ga", "As", "Ga", "As", "Ga", "As", "Ga", "As"], "positions_A": [[0.0, 0.0, 1.007], [0.0, 1.412, 3.02], [1.998, 2.825, 3.02], [1.998, 4.238, 1.007], [0.0, 0.0, 5.034], [0.0, 1.412, 7.047], [1.998, 2.825, 7.047], [1.998, 4.238, 5.034], [0.0, 5.65, 1.007], [0.0, 7.062, 3.02], [1.998, 8.475, 3.02], [1.998, 9.888, 1.007], [0.0, 5.65, 5.034], [0.0, 7.062, 7.047], [1.998, 8.475, 7.047], [1.998, 9.888, 5.034], [3.995, 0.0, 1.007], [3.995, 1.412, 3.02], [5.993, 2.825, 3.02], [5.993, 4.238, 1.007], [3.995, 0.0, 5.034], [3.995, 1.412, 7.047], [5.993, 2.825, 7.047], [5.993, 4.238, 5.034], [3.995, 5.65, 1.007], [3.995, 7.062, 3.02], [5.993, 8.475, 3.02], [5.993, 9.888, 1.007], [3.995, 5.65, 5.034], [3.995, 7.062, 7.047], [5.993, 8.475, 7.047], [5.993, 9.888, 5.034]]}, "structure_after_relaxing": {"cell_A": [[7.99, 0.0, 0.0], [0.0, 11.3, 0.0], [0.0, 0.0, 8.054]], "symbols": ["In", "As", "Ga", "As", "Ga", "As", "Ga", "As", "Ga", "As", "Ga", "As", "Ga", "As", "Ga", "As", "Ga", "As", "Ga", "As", "Ga", "As", "Ga", "As", "Ga", "As", "Ga", "As", "Ga", "As", "Ga", "As"], "positions_A": [[0.0, 0.007, 1.007], [0.0, 1.493, 3.112], [2.015, 2.853, 3.037], [1.998, 4.234, 1.007], [-0.0, 0.008, 5.034], [-0.0, 1.493, 6.956], [2.015, 2.853, 7.03], [2.011, 4.261, 5.034], [-0.0, 5.652, 1.007], [-0.0, 7.057, 3.021], [2.011, 8.453, 3.038], [2.086, 9.8, 1.007], [-0.0, 5.656, 5.034], [-0.0, 7.057, 7.047], [2.011, 8.453, 7.029], [1.997, 9.885, 5.034], [3.995, -0.005, 1.007], [3.995, 1.409, 3.019], [5.975, 2.853, 3.037], [5.992, 4.234, 1.007], [3.995, 0.003, 5.034], [3.995, 1.409, 7.048], [5.975, 2.853, 7.03], [5.979, 4.261, 5.034], [3.995, 5.65, 1.007], [3.995, 7.036, 3.033], [5.979, 8.453, 3.038], [5.905, 9.8, 1.007], [3.995, 5.655, 5.034], [3.995, 7.036, 7.034], [5.979, 8.453, 7.029], [5.994, 9.885, 5.034]]}}, "second_layer": {"material": "Ge", "cell": "four atoms", "unstrained_a_by_Vegards_law_A": 5.65, "mean_strain_in_plane_percent": 0.0, "strain_along_growth_axis_percent": -0.0, "mean_tensile_stress_in_plane_GPa": -0.1, "mean_bond_lengths_A": {"Ge–Ge": 2.447}, "band_gap_eV": {"HSE06": 0.812, "HSE06 with spin–orbit coupling": 0.716}, "HSE06_valleys_above_conduction_edge_eV": {"L": [-0.0, -0.0, 0.0, 0.0], "Γ": [0.09], "Δ": [0.24, 0.24, 0.24], "X": [0.44, 0.44, 0.44]}, "r2SCAN_splitting_of_top_two_valence_bands_eV": 0.0, "structure_before_relaxing": {"cell_A": [[3.995, 0.0, 0.0], [0.0, 5.65, 0.0], [0.0, 0.0, 3.995]], "symbols": ["Ge", "Ge", "Ge", "Ge"], "positions_A": [[0.0, 0.0, 0.999], [0.0, 1.412, 2.996], [1.998, 2.825, 2.996], [1.998, 4.238, 0.999]]}, "structure_after_relaxing": {"cell_A": [[3.995, 0.0, 0.0], [0.0, 5.65, 0.0], [0.0, 0.0, 3.995]], "symbols": ["Ge", "Ge", "Ge", "Ge"], "positions_A": [[0.0, 0.0, 0.999], [0.0, 1.412, 2.996], [1.998, 2.825, 2.996], [1.998, 4.238, 0.999]]}}, "superlattice_before_relaxing": {"cell_A": [[7.99, 0.0, 0.0], [0.0, 11.3, 0.0], [0.0, 0.0, 32.089]], "symbols": ["In", "As", "Ga", "As", "Ga", "As", "Ga", "As", "Ga", "As", "Ga", "As", "Ga", "As", "Ga", "As", "Ga", "As", "Ga", "As", "Ga", "As", "Ga", "As", "Ga", "As", "Ga", "As", "Ga", "As", "Ga", "As", "In", "As", "Ga", "As", "Ga", "As", "Ga", "As", "Ga", "As", "Ga", "As", "Ga", "As", "Ga", "As", "Ga", "As", "Ga", "As", "Ga", "As", "Ga", "As", "Ga", "As", "Ga", "As", "Ga", "As", "Ga", "As", "Ge", "Ge", "Ge", "Ge", "Ge", "Ge", "Ge", "Ge", "Ge", "Ge", "Ge", "Ge", "Ge", "Ge", "Ge", "Ge", "Ge", "Ge", "Ge", "Ge", "Ge", "Ge", "Ge", "Ge", "Ge", "Ge", "Ge", "Ge", "Ge", "Ge", "Ge", "Ge", "Ge", "Ge", "Ge", "Ge", "Ge", "Ge", "Ge", "Ge", "Ge", "Ge", "Ge", "Ge", "Ge", "Ge", "Ge", "Ge", "Ge", "Ge", "Ge", "Ge", "Ge", "Ge", "Ge", "Ge", "Ge", "Ge", "Ge", "Ge", "Ge", "Ge", "Ge", "Ge"], "positions_A": [[0.0, 0.007, 1.007], [0.0, 1.493, 3.112], [2.015, 2.853, 3.037], [1.998, 4.234, 1.007], [0.0, 0.008, 5.034], [0.0, 1.493, 6.956], [2.015, 2.853, 7.03], [2.011, 4.261, 5.034], [0.0, 5.652, 1.007], [0.0, 7.057, 3.021], [2.011, 8.453, 3.038], [2.086, 9.8, 1.007], [0.0, 5.656, 5.034], [0.0, 7.057, 7.047], [2.011, 8.453, 7.029], [1.997, 9.885, 5.034], [3.995, 11.295, 1.007], [3.995, 1.409, 3.019], [5.975, 2.853, 3.037], [5.992, 4.234, 1.007], [3.995, 0.003, 5.034], [3.995, 1.409, 7.048], [5.975, 2.853, 7.03], [5.979, 4.261, 5.034], [3.995, 5.65, 1.007], [3.995, 7.036, 3.033], [5.979, 8.453, 3.038], [5.905, 9.8, 1.007], [3.995, 5.655, 5.034], [3.995, 7.036, 7.034], [5.979, 8.453, 7.029], [5.994, 9.885, 5.034], [0.0, 0.007, 9.061], [0.0, 1.493, 11.166], [2.015, 2.853, 11.091], [1.998, 4.234, 9.061], [0.0, 0.008, 13.088], [0.0, 1.493, 15.01], [2.015, 2.853, 15.084], [2.011, 4.261, 13.088], [0.0, 5.652, 9.061], [0.0, 7.057, 11.075], [2.011, 8.453, 11.092], [2.086, 9.8, 9.061], [0.0, 5.656, 13.088], [0.0, 7.057, 15.101], [2.011, 8.453, 15.083], [1.997, 9.885, 13.088], [3.995, 11.295, 9.061], [3.995, 1.409, 11.073], [5.975, 2.853, 11.091], [5.992, 4.234, 9.061], [3.995, 0.003, 13.088], [3.995, 1.409, 15.102], [5.975, 2.853, 15.084], [5.979, 4.261, 13.088], [3.995, 5.65, 9.061], [3.995, 7.036, 11.087], [5.979, 8.453, 11.092], [5.905, 9.8, 9.061], [3.995, 5.655, 13.088], [3.995, 7.036, 15.088], [5.979, 8.453, 15.083], [5.994, 9.885, 13.088], [7.99, 0.0, 17.107], [7.99, 1.412, 19.104], [1.998, 2.825, 19.104], [1.998, 4.238, 17.107], [7.99, 0.0, 21.102], [7.99, 1.412, 23.099], [1.998, 2.825, 23.099], [1.998, 4.238, 21.102], [7.99, 0.0, 25.097], [7.99, 1.412, 27.095], [1.998, 2.825, 27.095], [1.998, 4.238, 25.097], [7.99, 0.0, 29.092], [7.99, 1.412, 31.09], [1.998, 2.825, 31.09], [1.998, 4.238, 29.092], [7.99, 5.65, 17.107], [7.99, 7.062, 19.104], [1.998, 8.475, 19.104], [1.998, 9.888, 17.107], [7.99, 5.65, 21.102], [7.99, 7.062, 23.099], [1.998, 8.475, 23.099], [1.998, 9.888, 21.102], [7.99, 5.65, 25.097], [7.99, 7.062, 27.095], [1.998, 8.475, 27.095], [1.998, 9.888, 25.097], [7.99, 5.65, 29.092], [7.99, 7.062, 31.09], [1.998, 8.475, 31.09], [1.998, 9.888, 29.092], [3.995, 0.0, 17.107], [3.995, 1.412, 19.104], [5.993, 2.825, 19.104], [5.993, 4.238, 17.107], [3.995, 0.0, 21.102], [3.995, 1.412, 23.099], [5.993, 2.825, 23.099], [5.993, 4.238, 21.102], [3.995, 0.0, 25.097], [3.995, 1.412, 27.095], [5.993, 2.825, 27.095], [5.993, 4.238, 25.097], [3.995, 0.0, 29.092], [3.995, 1.412, 31.09], [5.993, 2.825, 31.09], [5.993, 4.238, 29.092], [3.995, 5.65, 17.107], [3.995, 7.062, 19.104], [5.993, 8.475, 19.104], [5.993, 9.888, 17.107], [3.995, 5.65, 21.102], [3.995, 7.062, 23.099], [5.993, 8.475, 23.099], [5.993, 9.888, 21.102], [3.995, 5.65, 25.097], [3.995, 7.062, 27.095], [5.993, 8.475, 27.095], [5.993, 9.888, 25.097], [3.995, 5.65, 29.092], [3.995, 7.062, 31.09], [5.993, 8.475, 31.09], [5.993, 9.888, 29.092]]}, "superlattice_after_relaxing": {"cell_A": [[7.99, 0.0, 0.0], [0.0, 11.3, 0.0], [0.0, 0.0, 32.089]], "symbols": ["In", "As", "Ga", "As", "Ga", "As", "Ga", "As", "Ga", "As", "Ga", "As", "Ga", "As", "Ga", "As", "Ga", "As", "Ga", "As", "Ga", "As", "Ga", "As", "Ga", "As", "Ga", "As", "Ga", "As", "Ga", "As", "In", "As", "Ga", "As", "Ga", "As", "Ga", "As", "Ga", "As", "Ga", "As", "Ga", "As", "Ga", "As", "Ga", "As", "Ga", "As", "Ga", "As", "Ga", "As", "Ga", "As", "Ga", "As", "Ga", "As", "Ga", "As", "Ge", "Ge", "Ge", "Ge", "Ge", "Ge", "Ge", "Ge", "Ge", "Ge", "Ge", "Ge", "Ge", "Ge", "Ge", "Ge", "Ge", "Ge", "Ge", "Ge", "Ge", "Ge", "Ge", "Ge", "Ge", "Ge", "Ge", "Ge", "Ge", "Ge", "Ge", "Ge", "Ge", "Ge", "Ge", "Ge", "Ge", "Ge", "Ge", "Ge", "Ge", "Ge", "Ge", "Ge", "Ge", "Ge", "Ge", "Ge", "Ge", "Ge", "Ge", "Ge", "Ge", "Ge", "Ge", "Ge", "Ge", "Ge", "Ge", "Ge", "Ge", "Ge", "Ge", "Ge"], "positions_A": [[0.0, -0.013, 0.972], [0.0, 1.396, 3.136], [2.013, 2.755, 3.05], [1.997, 4.19, 1.043], [0.0, -0.081, 5.06], [-0.0, 1.401, 6.986], [2.013, 2.765, 7.038], [2.011, 4.173, 5.041], [0.0, 5.625, 0.999], [0.0, 6.969, 3.052], [2.012, 8.358, 3.053], [2.083, 9.758, 1.045], [0.0, 5.567, 5.056], [0.0, 6.975, 7.061], [2.011, 8.37, 7.036], [1.998, 9.801, 5.041], [3.995, 11.268, 0.994], [3.995, 1.318, 3.047], [5.977, 2.755, 3.05], [5.994, 4.19, 1.043], [3.995, -0.083, 5.055], [3.995, 1.324, 7.062], [5.977, 2.765, 7.038], [5.98, 4.173, 5.041], [3.995, 5.621, 0.99], [3.995, 6.944, 3.058], [5.978, 8.358, 3.053], [5.907, 9.758, 1.045], [3.995, 5.567, 5.057], [3.995, 6.953, 7.054], [5.979, 8.37, 7.036], [5.992, 9.801, 5.041], [-0.0, -0.073, 9.106], [-0.0, 1.422, 11.214], [2.017, 2.777, 11.09], [1.997, 4.151, 9.06], [-0.0, -0.089, 13.124], [-0.0, 1.364, 15.097], [1.997, 2.797, 15.122], [2.005, 4.166, 13.093], [-0.0, 5.566, 9.067], [-0.0, 6.974, 11.076], [2.015, 8.363, 11.081], [2.086, 9.719, 9.062], [-0.0, 5.564, 13.082], [-0.0, 7.026, 15.063], [1.995, 8.462, 15.117], [1.998, 9.799, 13.063], [3.995, 11.213, 9.069], [3.995, 1.332, 11.075], [5.973, 2.777, 11.09], [5.993, 4.151, 9.06], [3.995, -0.089, 13.074], [3.995, 1.367, 15.061], [5.993, 2.797, 15.122], [5.985, 4.166, 13.093], [3.995, 5.562, 9.074], [3.995, 6.939, 11.107], [5.975, 8.363, 11.081], [5.904, 9.719, 9.062], [3.995, 5.566, 13.121], [3.995, 7.038, 15.083], [5.996, 8.462, 15.117], [5.992, 9.799, 13.063], [7.99, 0.028, 17.142], [7.99, 1.507, 19.091], [1.998, 2.919, 19.098], [1.998, 4.268, 17.063], [7.99, 0.085, 21.08], [7.99, 1.503, 23.072], [1.998, 2.914, 23.097], [1.998, 4.323, 21.099], [7.99, 0.088, 25.06], [7.99, 1.489, 27.054], [1.996, 2.905, 27.096], [1.998, 4.324, 25.099], [7.99, 0.094, 29.053], [7.99, 1.526, 31.013], [2.019, 2.883, 31.048], [2.007, 4.34, 29.082], [7.99, 5.678, 17.116], [7.99, 7.152, 19.08], [1.998, 8.565, 19.097], [1.996, 9.92, 17.067], [7.99, 5.735, 21.081], [7.99, 7.148, 23.083], [1.998, 8.561, 23.098], [1.997, 9.971, 21.098], [7.99, 5.738, 25.086], [7.99, 7.149, 27.087], [1.994, 8.569, 27.1], [1.996, 9.976, 25.095], [7.99, 5.742, 29.089], [7.99, 7.083, 31.132], [2.014, 8.472, 31.056], [1.998, 9.977, 29.11], [3.995, 0.027, 17.119], [3.995, 1.504, 19.08], [5.992, 2.919, 19.098], [5.992, 4.268, 17.063], [3.995, 0.085, 21.08], [3.995, 1.5, 23.082], [5.992, 2.914, 23.097], [5.992, 4.323, 21.099], [3.995, 0.087, 25.082], [3.995, 1.493, 27.085], [5.995, 2.905, 27.096], [5.992, 4.324, 25.099], [3.995, 0.092, 29.092], [3.995, 1.439, 31.131], [5.972, 2.883, 31.048], [5.983, 4.34, 29.082], [3.995, 5.679, 17.124], [3.995, 7.152, 19.084], [5.992, 8.565, 19.097], [5.995, 9.92, 17.067], [3.995, 5.735, 21.081], [3.995, 7.148, 23.079], [5.992, 8.561, 23.098], [5.993, 9.971, 21.098], [3.995, 5.74, 25.08], [3.995, 7.164, 27.067], [5.996, 8.569, 27.1], [5.994, 9.976, 25.095], [3.995, 5.747, 29.048], [3.995, 7.051, 31.1], [5.977, 8.472, 31.056], [5.992, 9.977, 29.11]]}, "run_times": ["r²SCAN+rVV10 relaxation of a strained layer in VASP, 2 runs (4 to 32 atoms): 65 to 3,241 s each on 16 vCPUs (AMD EPYC, Intel Xeon).", "r²SCAN and HSE06 levels of a strained layer in VASP, 2 runs (4 to 32 atoms): 246 to 3,275 s each on 16 vCPUs (AMD EPYC, Intel Xeon).", "r²SCAN levels of a strained layer, without and with spin–orbit coupling, in VASP, 2 runs (4 to 32 atoms): 62 to 527 s each on 16 vCPUs (AMD EPYC, Intel Xeon).", "r²SCAN relaxation of the superlattice in VASP (128 atoms): 2,784 s on 60 vCPUs (AMD EPYC)."]}